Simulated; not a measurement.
{"formula": "NbVW4", "space_group": "P4/mmm", "property": "electric field gradients and quadrupole couplings", "method": {"name": "r²SCAN", "program": "dft", "known_error": "In our tests on 74 crystals, 83 quadrupole couplings of various elements lay typically 10% from the measured ones, and within 25% four times in five, though small ones can be far off."}, "notes": ["The gradients are for atoms at rest. Vzz is the tensor's principal value of largest size. A coupling is the size of eQVzz/h, for the isotope's tabulated quadrupole moment Q (Stone, IAEA, INDC(NDS)-0833, 2021). A site's number counts its element's sites in the structure's order.", "Spin–orbit coupling is left out, which can move the gradients at and beside W. In our tests it moved some heavy elements' by next to nothing, and Bi's in Bi₂Se₃ by over half.", "We haven't compared a gradient at W1 and W2 with measurement, so the known error doesn't cover it."], "caution": "Some of these results are doubtful; see the notes after them.", "structure": {"cell": {"a": 3.154, "c": 9.474}, "sites": [["Nb", "1a", 0, 0, 0], ["V", "1d", 0.5, 0.5, 0.5], ["W", "2g", 0, 0, 0.3392], ["W", "2h", 0.5, 0.5, 0.1748]], "relaxed_in": "r²SCAN", "starting_structure": "a calculated one from the Alexandria database"}, "values": {"sites": {"Nb": {"Vzz_1e21_V_per_m2": 1.7, "asymmetry": 0.0, "Vzz_axis": "along c", "isotope": "93Nb", "quadrupole_coupling_size_MHz": 13.2, "highest_NQR_line_MHz": 2.2}, "V": {"Vzz_1e21_V_per_m2": -0.32, "asymmetry": 0.0, "isotope": "51V", "quadrupole_coupling_size_MHz": 0.401, "highest_NQR_line_MHz": 0.086}, "W1": {"Vzz_1e21_V_per_m2": -4.07, "asymmetry": 0.0}, "W2": {"Vzz_1e21_V_per_m2": 3.13, "asymmetry": 0.0}}}, "ground_state": {"method": "r²SCAN", "program": "dft", "energy_above_hull_meV_per_atom": 14, "magnetic_order": "none"}, "notes_on_the_results": {"notes": ["By Löwdin's projections, Nb's d orbitals hold 4.40 electrons, and dxy + dx²−y² − (dxz + dyz)/2 − dz² is +0.04, with z along the axis of Vzz. These counts move charge from anions to cations, so they compare only between sites with like neighbours, and to about 0.03 electron. A positive imbalance makes Vzz more positive, but uneven p orbitals, which aren't counted, often outweigh it.", "At V, W1 and W2, a coarser mesh of k-points may change the gradient by up to a quarter, or by 0.04 × 10²¹ V/m² where it is small."]}, "run_times": {"this_property": ["r²SCAN single point with electric field gradients (6 atoms, 3,888 k-points): 12 s on 16 vCPUs (AMD EPYC).", "r²SCAN single point with electric field gradients (6 atoms, 1,960 k-points): 24 s on 4 vCPUs (AMD EPYC).", "r²SCAN single point (6 atoms, 968 k-points): 14 s on 4 vCPUs (AMD EPYC).", "Together these used 5.7 vCPU-minutes."]}}